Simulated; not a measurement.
{"formula": "NaSr2IO6", "space_group": "P2_1/c", "property": "effective masses", "method": {"name": "r²SCAN without spin–orbit coupling or phonons, as the bare bands' conductivity masses, averaged over each edge's carriers at 300 K", "program": "The DFT code and BoltzTraP2 26.3.1", "known_error": "We have no test on bands as narrow as its holes', whose masses depend strongly on the functional, and whose real carriers often hop as small polarons, while in our tests the electrons' masses of 12 semiconductors were 8% off HSE06's."}, "notes": ["A carrier's mass is the harmonic mean over directions.", "The distance to the next band is the least at one k-point, among the states within 0.1 eV of the edge.", "Coordinates of k are in the reciprocal axes of the conventional cell.", "The remaining notes are on the crystal's structure and ground state.", "The gap in r²SCAN is typically 20 to 30% too narrow, by our tests."], "structure": {"cell": {"a": 5.753, "b": 5.814, "c": 9.958, "beta": 125.25}, "sites": [["Na", "2a", 0, 0, 0], ["Sr", "4e", 0.2567, 0.0376, 0.7492], ["I", "2d", 0.5, 0, 0.5], ["O", "4e", 0.203, 0.0211, 0.2752], ["O", "4e", 0.274, 0.6891, 0.0348], ["O", "4e", 0.3568, 0.2386, 0.0413]], "relaxed_in": "r²SCAN", "starting_structure": "a calculated one from the Materials Project"}, "values": {"electron_mass_mₑ": 0.66, "electron_masses_by_direction_mₑ": {"along b": 0.6, "at 19° from the normal to the ab plane": 0.67, "at 19° from a": 0.71}, "electron_density_of_states_mass_mₑ": 0.64, "effective_density_of_conduction_states_at_300_K_per_cm3": 1.3e+19, "conduction_bottom_at": "Γ", "distance_to_the_next_conduction_band_eV": 0.87, "hole_mass_mₑ": 10, "hole_masses_by_direction_mₑ": {"along b": 8.4, "at 3° from [10−1]": 9.4, "at 22° from the normal to the bc plane": 14}, "hole_density_of_states_mass_mₑ": 14, "effective_density_of_valence_states_at_300_K_per_cm3": 1.3e+21, "valence_top_at": "zone-boundary point k = (0.5, 0.5, −0.5)", "distance_to_the_next_valence_band_eV": 0.0}, "ground_state": {"method": "r²SCAN", "program": "dft", "energy_above_hull_meV_per_atom": 0, "magnetic_order": "none"}, "notes_on_the_results": {"notes": ["Two bands meet at the valence top.", "The remaining notes are on the crystal's structure and ground state.", "An estimate puts this formula's other structure higher. It rests on a stored DFT result in the DFT code's r²SCAN+rVV10, shifted by a fit to the scale of the DFT code's r²SCAN. Only the shift depends on a structure that a learned potential relaxed."]}, "run_times": {"this_property": ["r²SCAN single point with band energies, 5 runs (20 atoms, 36 k-points): from 10 s (bands at 184 k-points) to 22 s (bands at 320 k-points) on 16 vCPUs (AMD EPYC), summing to 76 s.", "r²SCAN single point with band energies (20 atoms, 36 k-points, bands at 1 k-point): 12 s on 4 vCPUs (AMD EPYC).", "BoltzTraP2, band interpolation and Boltzmann transport (20 atoms, 7 bands, 496 irreducible k-points): 8 s on 4 vCPUs (AMD EPYC).", "Together these used 22 vCPU-minutes."]}}